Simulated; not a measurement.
{"formula": "Pd14AlSn", "space_group": "P4/mmm", "property": "plasma frequency and Fermi velocity", "method": {"name": "r²SCAN", "program": "The DFT code and BoltzTraP2 26.3.1", "known_error": "In our tests on 28 metals, its plasma frequencies missed the measured ones by 13% in the median and were mostly too high, most of all in the magnets Fe and FeSn, at 1.7 and 2.6 times the measured."}, "notes": ["BoltzTraP2 interpolated the bands from 3756 irreducible k-points. The sums over the Fermi surface are at 300 K, without spin–orbit coupling. The plasma frequency is Drude's, unscreened. All electrons are taken to have one mean free path λ, which isn't calculated. Correlations that make electrons heavier are left out."], "values": {"plasma_frequency_eV": 4.55, "rms_fermi_velocity_1e5_m_per_s": 3.52, "resistivity_times_mean_free_path_1e-16_ohm_m2": 9.84, "lowest_plasma_frequency_eV": 4.26, "highest_plasma_frequency_eV": 4.69, "resistivity_times_mean_free_path_along_best_axis_1e-16_ohm_m2": 9.56, "resistivity_times_mean_free_path_along_worst_axis_1e-16_ohm_m2": 10.5}, "structure": {"cell": {"a": 5.618, "c": 7.645}, "sites": [["Pd", "1a", 0, 0, 0], ["Pd", "1c", 0.5, 0.5, 0], ["Pd", "2e", 0, 0.5, 0.5], ["Pd", "2f", 0, 0.5, 0], ["Pd", "8r", 0.2466, 0.2466, 0.2543], ["Al", "1b", 0, 0, 0.5], ["Sn", "1d", 0.5, 0.5, 0.5]], "relaxed_in": "r²SCAN", "starting_structure": "a calculated one from the Alexandria database"}, "ground_state": {"method": "r²SCAN", "program": "dft", "energy_above_hull_meV_per_atom": 20, "magnetic_order": "none"}, "notes_on_the_results": {"notes": ["The plasma frequency is 4.69 eV in the ab plane and 4.26 along c, with a root mean square of 4.55. On their own k-mesh, these sums have 0.97 states per eV and atom at the Fermi level.", "The resistivity times λ is 9.56 × 10⁻¹⁶ Ω m² in the ab plane and 10.5 along c, with a harmonic mean of 9.84."]}, "run_times": {"this_property": ["r²SCAN single point with band energies, 20 runs (16 atoms, 245 k-points): from 9 s (bands at 40 k-points) to 63 s (bands at 320 k-points) on 16 vCPUs, summing to 9.7 min.", "BoltzTraP2, band interpolation and Boltzmann transport, 5 runs (16 atoms, 15 bands): from 6 s (40 irreducible k-points) to 20 s (1,404 irreducible k-points) on 4 vCPUs (Intel Xeon), summing to 56 s.", "BoltzTraP2, band interpolation and Boltzmann transport (16 atoms, 15 bands, 3,756 irreducible k-points): 77 s on 32 vCPUs (AMD EPYC).", "Together these used 3.3 vCPU-hours."]}}